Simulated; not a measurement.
{"formula": "Rh3IrIn4", "space_group": "P4/mmm", "property": "orbital make-up of the electronic states", "method": {"name": "r²SCAN, with Löwdin's projections of the states", "program": "our DFT code", "known_error": "In our tests on 61 crystals, our DFT code and VASP agreed within 0.05 eV on a centre and 1 point on a share nine times in ten, but another choice of orbitals often changes a share by 10 to 60% of itself, and typically moves a centre by 0.1 eV, or by 0.3 for an early metal's d and 0.7 for a metal's p."}, "notes": ["Our DFT code projects the states on free atoms' orbitals, made orthogonal by Löwdin's method, and our own script averages over energy, so counts and shares are approximate.", "A shell's centre is the mean energy of the middle 80% of its filled states, over all its element's atoms, and its marks are the means around their 10% and 90% points. Its count includes its share of the bonds, so a formally empty shell has one too.", "Energies are from the Fermi level, and states are counted down to −12 eV, or −17 for In 5s and In 5p. A shell may have gaps between its marks, so its centre is a mean and needn't be a level. Weight in a distant band can pull a mark far out, and the centre too.", "Densities of states are of both spins, and are converged to about 5%, except beside narrow peaks and in dips. Those at the Fermi level are averaged over about 0.1 eV, so beside a steep edge they take in its tail.", "The rest of the states lies in shells that aren't named, such as most elements' outer s, or in no orbital, as between the atoms. Most metals' empty p shells aren't projected on, so their neighbours' counts and shares take in part of that weight.", "These states are calculated without spin–orbit coupling, which would split In 5p and Ir 5d."], "values": {"filled_shells": {"Rh 4d": {"electrons_per_atom": 8.5, "centre_eV": -2.42, "lower_mark_eV": -4.4, "upper_mark_eV": -1.1}, "Ir 5d": {"electrons_per_atom": 8.2, "centre_eV": -2.67, "lower_mark_eV": -5.0, "upper_mark_eV": -1.2}, "In 5s": {"electrons_per_atom": 0.9, "centre_eV": -7.02, "lower_mark_eV": -9.4, "upper_mark_eV": -4.4}, "In 5p": {"electrons_per_atom": 2.0, "centre_eV": -4.3, "lower_mark_eV": -8.0, "upper_mark_eV": -1.5}}, "states_at_the_fermi_level_per_eV_per_atom": 0.28, "mean_states_per_eV_per_atom_in_ranges_from_the_fermi_level": {"−1.5 to 0 eV": 0.67, "−0.3 to 0 eV": 0.35, "0 to 0.3 eV": 0.29, "0 to 1.5 eV": 0.41}, "shares_at_the_fermi_level_percent": {"Rh 4d": 52, "In 5p": 24, "Ir 5d": 13, "In 5s": 3, "the rest": 8}, "states_at_the_fermi_level_per_eV_per_atom_of_its_element": {"Rh 4d": 0.39, "Ir 5d": 0.3, "In 5s": 0.019, "In 5p": 0.13}}, "structure": {"cell": {"a": 3.126, "c": 13.527}, "sites": [["Rh", "1a", 0, 0, 0], ["Rh", "2g", 0, 0, 0.2474], ["Ir", "1b", 0, 0, 0.5], ["In", "2h", 0.5, 0.5, 0.124], ["In", "2h", 0.5, 0.5, 0.3725]], "relaxed_in": "r²SCAN", "starting_structure": "a calculated one from the Alexandria database"}, "ground_state": {"method": "r²SCAN", "program": "our DFT code", "energy_above_hull_meV_per_atom": 19, "magnetic_order": "none"}, "notes_on_the_results": {"notes": ["Within 1.5 eV of the Fermi level the density of states, per eV and atom and averaged over about 0.1 eV, is highest (2.15) at the lower end of that range. Within 1.5 eV of the Fermi level it is lowest (0.28) at the Fermi level."]}, "run_times": {"this_property": ["Our DFT code, r²SCAN single point with density of states (8 atoms, 363 k-points, 2,205-point k-mesh for the density of states): 13 s on 16 vCPUs (AMD EPYC)."]}}